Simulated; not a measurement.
{"property": "structure and energy of a dislocation's core", "host": "Al", "host_structure": "fcc", "dislocation": "Lomer edge dislocation", "burgers_vector": "1/2⟨110⟩, 2.84 Å long", "line": "⟨110⟩", "glide_plane": "{001}", "form": "a second compact form, centred on atoms", "series": "The Lomer edge dislocation by host and by form, and the dislocations of Al.", "cell": "A periodic cell of 645 atoms, 2.8 Å long along the line, has two straight dislocations of opposite sign. Each lies 42 Å from the nearest other, and the cell was strained to cancel its mean normal stresses across the line, which leaves shear stresses of up to 0.0 GPa.", "method": "Plane-wave PAW DFT, at 0 K, with no vibrations or spin–orbit coupling. Every run has a cutoff of 330 eV (the middle of its fade, and below the program's default for many elements) and Gaussian smearing of 0.25 eV. PBEsol relaxed the structures, at its own lattice. The values in r²SCAN and RPBE are single points on those, scaled to each one's own volume. Each supercell's energy follows the DFT code's search for lower electronic states, magnetic ones included. Forces are under 0.005 eV/Å on a 1×1×6 k-mesh that is shifted by a quarter step. The final energies are on eighteen shifted meshes, of 1×1×8 in PBEsol, r²SCAN and RPBE. Their mean stands for one with 3×3 points across the line, and four times as many along it as each has.", "search": "Classical potentials, fitted to other crystals of this sort or to this one, relaxed 120 starts from elasticity, some after heating. DFT relaxed 3 of their lowest results. Only neutral cells of this period were tried.", "definition": "Energies are for each Å of one dislocation, as the mean of the two. The excess is over the same atoms in the perfect crystal, and depends on this cell. The core's energy is that less the array's anisotropic elastic energy, such that a lone dipole of width d along x has 2 E_core + 2 K ln(d/b). So it depends on the choice of b as the core's radius. The excess volume is the cell's over the crystal's for the same atoms, at the crystal's length along the line. It includes the change that would cancel the final meshes' mean normal stresses across the line, by linear elasticity. Forms are compared by the core's energy, with PBEsol's elastic energies in every method.", "known_errors": "Three cores were compared with electron micrographs, within a check that failed on semiconductors. r²SCAN makes Al's Lomer core compact, as seen. In PBEsol, Ti's prismatic edge is 7% too narrow, and the partials of Al's 60° dislocation are 24% too far apart (18–36% by other fits, with 30% allowed). Energies, bond lengths and all other cores, including every bcc one, are unchecked. In 24 cores of bcc metals, a cell with about a third fewer atoms changed the core's energy by 0.02 eV/Å (4%) on average. Those tests of size had coarser k-meshes. The structure and its widths are from the relaxation's coarse mesh. In 58 tests of r²SCAN, PBEsol and RPBE on small cells, these settings gave forces within 0.5% of those at 600 eV with the default cores.", "doubts": ["Some of these results are doubtful; see the notes after them."], "excess_energy_eV_per_ang": {"PBEsol": 0.727, "r²SCAN": 0.867, "RPBE": 0.654}, "in_PBEsol": {"core_energy_eV_per_ang": 0.232, "elastic_energy_eV_per_ang": 0.495, "prefactor_K_eV_per_ang": 0.199, "crystal": {"lattice_ang": {"a": 4.015}, "stiffness_GPa": {"C11": 119, "C12": 64, "C44": 37}}}, "forms": {"energy_over_PBEsol's_lowest_form_eV_per_ang": {"compact": {"PBEsol": 0.0, "r²SCAN": 0.0, "RPBE": 0.0}, "a second compact form, centred on atoms": {"PBEsol": 0.035, "r²SCAN": 0.037, "RPBE": 0.027}}, "agreement": "No method puts another form more than 0.005 eV/Å below PBEsol's lowest.", "starts_that_gave_no_form_of_their_own": {"split into a Lomer–Cottrell lock": "It became like the form: compact."}}, "structure_in_PBEsol": {"about": "z is along the line, and y normal to {001}. The atoms nearest to a core are given as element, x, y and z in Å from its middle, and Löwdin charge in e (less the cell's mean).", "cell_ang": [[61.38, 0.0, 0.0], [1.43, 60.28, 0.0], [0.0, 0.0, 2.84]], "one of the two cores": {"atoms_unlike_the_crystal's_by_common_neighbour_analysis_in_2.84_ang_of_line": {"bcc": 1, "other": 10}, "least_and_greatest_Voronoi_volume_percent_over_the_crystal's": [-4.0, 17.5], "atoms": ["Al -0.03 -1.01 1.41 -0.06", "Al -0.09 1.60 1.42 0.00", "Al 2.36 -1.24 2.83 0.00", "Al -2.44 -1.21 2.83 0.00", "Al 1.91 2.82 2.83 -0.03", "Al -2.04 2.88 2.83 -0.03", "Al 3.45 0.87 1.41 0.01", "Al 1.29 -3.41 1.41 -0.02", "Al -3.55 0.90 1.41 0.01", "Al -1.38 -3.39 1.41 -0.02", "Al -0.05 4.57 1.42 0.03", "Al 3.98 -3.20 1.41 0.00", "Al -4.07 -3.18 1.41 0.00", "Al 5.15 -1.09 2.83 0.01", "Al -5.24 -1.06 2.83 0.01"]}}, "notes_on_the_results": {"doubts": ["Its shear moduli moved by 10 to 20% between the two finest k-meshes tried, and K and the core's energy rest on them."]}, "run_times": ["PBEsol relaxations of a clean dipole's atoms and cell, in the DFT code (645 atoms): 117 s on one H100.", "PBEsol single point of a clean dipole, with a search for lower electronic states, in the DFT code, 18 runs (645 atoms): 87 to 95 s each on one H100.", "r²SCAN single point of a clean dipole, with a search for lower electronic states, in the DFT code, 18 runs (645 atoms): 117 to 129 s each on one H100.", "RPBE single point of a clean dipole, with a search for lower electronic states, in the DFT code, 18 runs (645 atoms): 88 to 102 s each on one H100.", "PBEsol relaxations of a clean dipole's atoms and cell, in the DFT code (645 atoms): 115 s on one H200."]}